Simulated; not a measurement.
{"formula": "Li2CeNpF8", "space_group": "I-4", "property": "effective masses", "method": {"name": "r²SCAN+U without spin–orbit coupling or phonons, as the bare bands' conductivity masses, averaged over each edge's carriers at 300 K", "program": "The DFT code and BoltzTraP2 26.3.1"}, "notes": ["A carrier's mass is the harmonic mean over directions.", "The distance to the next band is the least at one k-point, among the states within 0.1 eV of the edge.", "The masses are averaged over magnetic domains.", "The moments are held in their order, which a real crystal may have lost at 300 K. Another order, even of nearly the same energy, can halve or double a heavy mass.", "Values are capped at 50 mₑ. A heavier mass is only rough, and the interpolation's noise can make it far too light.", "These masses can depend strongly on the U, and with the same U two codes differed by a quarter in one of our tests. Real carriers in such a crystal may hop as small polarons, which are left out.", "In reality an actinide's 5f bands are much changed by spin–orbit coupling and by correlation, which are left out, so the figures for any edge that is made of them are only a rough guide.", "The remaining notes are on the crystal's structure and ground state.", "A partly filled 5f shell has several states in r²SCAN, and a calculation can end in one that is up to 0.1 eV per atom above the lowest, with another gap and another ranking of the magnetic orders.", "The ground state's moments on neptunium are the spins alone, without the orbital moments that spin–orbit coupling brings. The real moments on neptunium, and their order, may be quite different, or they may vanish.", "r²SCAN puts the filled 5f levels of neptunium too high and the empty ones too low, so the real gap may be much wider than r²SCAN's, as it was by 1.5 to 2 eV in our tests of three dioxides.", "With spin–orbit coupling a gap in r²SCAN+U is usually too narrow, so it needn't be nearer the real one than the gap without.", "r²SCAN+U can choose the wrong magnetic order, or give one to a crystal that really has none."], "caution": "Some of these results are doubtful; see the notes after them.", "values": {"electron_mass_mₑ": "over 50", "electron_masses_by_direction_mₑ": {"in the ab plane": "over 50", "along c": "over 50"}, "electron_density_of_states_mass_mₑ": "over 50", "distance_to_the_next_conduction_band_of_its_spin_eV": 0.01, "hole_mass_mₑ": "over 50", "hole_masses_by_direction_mₑ": {"in the ab plane": "over 50", "along c": "over 50"}, "hole_density_of_states_mass_mₑ": 40, "effective_density_of_valence_states_at_300_K_per_cm3": 6.2e+21, "distance_to_the_next_valence_band_of_its_spin_eV": 0.05}, "structure": {"cell": {"a": 5.292, "c": 11.503}, "sites": [["Li", "2a", 0, 0, 0], ["Li", "2c", 0, 0.5, 0.25], ["Ce", "2b", 0, 0, 0.5], ["Np", "2d", 0, 0.5, 0.75], ["F", "8g", 0.1531, 0.2727, 0.9204], ["F", "8g", 0.1533, 0.7729, 0.33]], "relaxed_in": "r²SCAN+U (U = 1 eV on Ce)", "starting_structure": "a calculated one from the Alexandria database"}, "ground_state": {"method": "r²SCAN+U", "program": "dft", "energy_above_hull_meV_per_atom": 43, "magnetic_order": "antiferromagnetic"}, "notes_on_the_results": {"notes": ["Electrons: 7600 mₑ in the ab plane and 5300 along c, with a harmonic mean of 6600. Their density-of-states mass, with all bands and valleys, is 56 mₑ. At the edge's own wavevector, the next band of its spin lies 0.02 eV higher. Among the states within 0.1 eV of the edge, that vertical distance falls to about 0.01 eV.", "Holes: 3400 mₑ in the ab plane and 4800 along c, with a harmonic mean of 3800. Their density-of-states mass, with all bands and valleys, is 39.5 mₑ. At the edge's own wavevector, the next band of its spin lies 0.06 eV lower. Among the states within 0.1 eV of the edge, that vertical distance falls to about 0.05 eV.", "The gap of these bands, 1.37 eV, is well under HSE06's, 3.79, so their edges may be other states than the real ones, or have other shapes.", "The conduction band may be cerium's 4f, which r²SCAN misplaces.", "The magnetic cell is twice as large as the crystal's primitive cell. That folds the bands, so the next band can be the same one, brought from another wavevector.", "The remaining notes are on the crystal's structure and ground state.", "In its magnetic order, a distortion strains the crystal by up to 0.6% and shifts atoms by up to 0.03 Å, which is averaged out in the structure that is given."], "on_the_method": {"known_error": "We have no test on magnets or on bands as narrow as its electrons' and holes', whose masses depend strongly on the functional and the U, and whose real carriers often hop as small polarons."}}, "run_times": {"this_property": ["r²SCAN+U single point with band energies, 5 runs (24 atoms, 140 k-points, spin-polarised): from 3.7 min to 13 min (both of those: bands at 320 k-points) on 16 vCPUs, summing to 36 min.", "BoltzTraP2, band interpolation and Boltzmann transport (24 atoms, 14 bands, 86 irreducible k-points): 6 s on 4 vCPUs (AMD EPYC).", "Together these used 9.7 vCPU-hours."]}}